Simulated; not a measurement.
{"formula": "CaCoHf2N4", "space_group": "Cmcm", "property": "magnetic ordering temperature, exchange couplings and magnons", "method": {"name": "r²SCAN linear response, with a classical Monte Carlo", "program": "The DFT code and UppASD 6.0.2"}, "notes": ["These values belong to the calculated collinear order, which may well not be the real one, and another order would have others.", "The spins are turned slightly, with all the electrons free to relax, and the energy is mapped on E = −Σ J e·e over pairs of unit vectors, so a positive J favours parallel spins.", "The model leaves out anisotropy, which can hold a collinear order against a small gain.", "The Curie–Weiss temperature is much rougher than an ordering temperature, and can have the wrong sign where couplings compete.", "A coupling's neighbours are the number of such pairs that an atom of its first site has, on average.", "With the same couplings, quantum spins S would have mean-field and Curie–Weiss temperatures (S + 1)/S times as large as these classical ones.", "The values leave out spin–orbit coupling.", "The remaining notes are on the crystal's structure and ground state.", "r²SCAN can choose the wrong magnetic order, or give one to a crystal that really has none.", "r²SCAN puts the magnetic metals Cr, Fe and Co too low in energy beside many of their compounds, so this crystal's energy above the hull may be too high."], "caution": "Some of these results are doubtful; see the notes after them.", "values": {"neel_temperature_K": null, "mean_field_temperature_K": null, "curie_weiss_temperature_K": -405, "model_keeps_the_order": false, "magnon_bandwidth_meV": null, "mean_spins_with_what_they_induce_μB": {"Co": 2.55}, "chief_couplings": [{"pair": "Co–Co", "distance_Å": 3.22, "neighbours": 2, "spins": "opposed", "J_meV": -45.5}, {"pair": "Co–Co", "distance_Å": 5.67, "neighbours": 2, "spins": "parallel", "J_meV": -1.4}, {"pair": "Co–Co", "distance_Å": 5.67, "neighbours": 2, "spins": "opposed", "J_meV": -0.8}, {"pair": "Co–Co", "distance_Å": 6.12, "neighbours": 2, "spins": "opposed", "J_meV": -8.8}, {"pair": "Co–Co", "distance_Å": 6.12, "neighbours": 2, "spins": "parallel", "J_meV": -1.9}, {"pair": "Co–Co", "distance_Å": 6.45, "neighbours": 2, "spins": "parallel", "J_meV": 4.6}, {"pair": "Co–Co", "distance_Å": 7.3, "neighbours": 4, "spins": "parallel", "J_meV": 0.8}, {"pair": "Co–Co", "distance_Å": 7.63, "neighbours": 2, "spins": "parallel", "J_meV": 1.5}, {"pair": "Co–Co", "distance_Å": 7.63, "neighbours": 2, "spins": "opposed", "J_meV": -1.0}]}, "structure": {"cell": {"a": 3.224, "b": 10.875, "c": 11.134}, "sites": [["Ca", "4c", 0, 0.1049, 0.25], ["Co", "4c", 0, 0.8409, 0.25], ["Hf", "8f", 0, 0.3666, 0.051], ["N", "4a", 0, 0, 0], ["N", "4c", 0, 0.4373, 0.25], ["N", "8f", 0, 0.2616, 0.6088]], "relaxed_in": "r²SCAN", "starting_structure": "a calculated one from the Alexandria database"}, "ground_state": {"method": "r²SCAN", "program": "dft", "energy_above_hull_meV_per_atom": 53, "magnetic_order": "antiferromagnetic"}, "notes_on_the_results": {"notes": ["In this calculation it is an insulator, with a gap of 0.44 eV. That is judged on a k-mesh, between whose points so narrow a gap may close.", "All of one atom's couplings add up to: Co +122 meV. In such a sum each counts as positive where it favours this order. The model fades them out between 7 and 14 Å, and each sum is of the faded ones, though the chief couplings are given whole. Pairs that the crystal's symmetry relates have different couplings in this order, which no Heisenberg model on a rigid lattice would give. The couplings are therefore averaged for all but the magnons, and then add up to: Co +104 meV. In the model, parallel spins lie 104 meV per spin above this order, with the structure held.", "Cooling periodic samples in UppASD finds nothing that counts as another order, but minimising the model's energy in our own scripts finds a coplanar state, such as a spiral, 0.23 meV per spin below this order. That gain is 0.4% of that state's energy. In that state the Co–Co pairs at 6.12 Å that are parallel in this order have a mean cosine of −0.04, and the Co–Co pairs at 6.12 Å that are opposed in this order have a mean cosine of −0.04.", "In a classical Monte Carlo (UppASD) a sample that wasn't shaped for the lower state orders at 27 K, against 403 K in mean field. Since that state isn't the collinear order that was calculated, neither of its temperatures is given as a value. Couplings from small turns may not hold so far from the calculated order, so they suggest only that turning some spins would lower it. Many other orders have almost the same energy, and the order in which the simulated sample began may only be frozen in, so the Monte Carlo's figure is an upper bound.", "The response is on a k-mesh of 90 points, with a smearing of 0.05 eV.", "The remaining notes are on the crystal's structure and ground state.", "In its magnetic order, a distortion shifts atoms by up to 0.01 Å, which is averaged out in the structure that is given.", "Without a U, the gap in r²SCAN of a compound with moments on an open d shell can be several times too narrow."]}, "run_times": {"this_property": ["r²SCAN single point (32 atoms, 40 k-points, spin-polarised, light settings): 22 s on 16 vCPUs (Intel Xeon).", "r²SCAN single point with exchange couplings (32 atoms, 90 k-points, spin-polarised): 7.7 min on 16 vCPUs (Intel Xeon).", "UppASD, classical Heisenberg Monte Carlo temperature scan with the model's ground state and spin waves (4 spins and 232 couplings per cell, supercells of some thousands of spins): 5.5 min on 2 vCPUs (AMD EPYC).", "Together these used 2.3 vCPU-hours."]}}